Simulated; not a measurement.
{"formula": "HfCuGa5", "space_group": "P4/mmm", "property": "plasma frequency and Fermi velocity", "method": {"name": "r²SCAN", "program": "The DFT code and BoltzTraP2 26.3.1", "known_error": "In our tests on 28 metals, its plasma frequencies missed the measured ones by 13% in the median and were mostly too high, most of all in the magnets Fe and FeSn, at 1.7 and 2.6 times the measured."}, "notes": ["BoltzTraP2 interpolated the bands from 1086 irreducible k-points. The sums over the Fermi surface are at 300 K, without spin–orbit coupling. The plasma frequency is Drude's, unscreened. All electrons are taken to have one mean free path λ, which isn't calculated. Correlations that make electrons heavier are left out."], "structure": {"cell": {"a": 4.195, "c": 6.582}, "sites": [["Hf", "1a", 0, 0, 0], ["Cu", "1b", 0, 0, 0.5], ["Ga", "1c", 0.5, 0.5, 0], ["Ga", "4i", 0, 0.5, 0.2968]], "relaxed_in": "r²SCAN", "starting_structure": "a calculated one from the Alexandria database"}, "values": {"plasma_frequency_eV": 6.34, "rms_fermi_velocity_1e5_m_per_s": 9.67, "resistivity_times_mean_free_path_1e-16_ohm_m2": 12.4, "lowest_plasma_frequency_eV": 5.89, "highest_plasma_frequency_eV": 6.56, "resistivity_times_mean_free_path_along_best_axis_1e-16_ohm_m2": 12.2, "resistivity_times_mean_free_path_along_worst_axis_1e-16_ohm_m2": 12.9}, "ground_state": {"method": "r²SCAN", "program": "dft", "energy_above_hull_meV_per_atom": 84, "magnetic_order": "none"}, "notes_on_the_results": {"notes": ["The plasma frequency is 6.56 eV in the ab plane and 5.89 along c, with a root mean square of 6.34. On their own k-mesh, these sums have 0.27 states per eV and atom at the Fermi level.", "The resistivity times λ is 12.2 × 10⁻¹⁶ Ω m² in the ab plane and 12.9 along c, with a harmonic mean of 12.4."]}, "run_times": {"this_property": ["r²SCAN single point with band energies, 2 runs (7 atoms, 384 k-points): 20 s (bands at 168 k-points) and 21 s (bands at 75 k-points) on 4 vCPUs (Intel Xeon).", "r²SCAN single point with band energies, 5 runs (7 atoms, 384 k-points): from 12 s (bands at 320 k-points) to 47 s (bands at 1,086 k-points) on 16 vCPUs (Intel Xeon), summing to 99 s.", "BoltzTraP2, band interpolation and Boltzmann transport, 4 runs (7 atoms, 4 bands): from 10 s (75 irreducible k-points) to 19 s (432 irreducible k-points) on 4 vCPUs (AMD EPYC), summing to 58 s.", "Together these used 33 vCPU-minutes."]}}